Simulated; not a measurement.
{"formula": "SrOs4Sb12", "space_group": "Im-3", "property": "orbital make-up of the electronic states", "method": {"name": "r²SCAN, with Löwdin's projections of the states", "program": "our DFT code", "known_error": "In our tests on 61 crystals, our DFT code and VASP agreed within 0.05 eV on a centre and 1 point on a share nine times in ten, but another choice of orbitals often changes a share by 10 to 60% of itself, and typically moves a centre by 0.1 eV, or by 0.3 for an early metal's d and 0.7 for a metal's p."}, "notes": ["Our DFT code projects the states on free atoms' orbitals, made orthogonal by Löwdin's method, and our own script averages over energy, so counts and shares are approximate.", "A shell's centre is the mean energy of the middle 80% of its filled states, over all its element's atoms, and its marks are the means around their 10% and 90% points. Its count includes its share of the bonds, so a formally empty shell has one too.", "Energies are from the Fermi level, and states are counted down to −12 eV, or −17 for Sb 5s and Sb 5p. A shell may have gaps between its marks, so its centre is a mean and needn't be a level. Weight in a distant band can pull a mark far out, and the centre too.", "Densities of states are of both spins, and are converged to about 5%, except beside narrow peaks and in dips. Those at the Fermi level are averaged over about 0.1 eV, so beside a steep edge they take in its tail.", "The rest of the states lies in shells that aren't named, such as most elements' outer s, or in no orbital, as between the atoms. Most metals' empty p shells aren't projected on, so their neighbours' counts and shares take in part of that weight.", "The empty d shell of Sr is projected on for the shares, and not for the counts.", "The d shell of Sr is wide enough to take in part of the neighbours' states, so its weight at the Fermi level can be too high.", "These states are calculated without spin–orbit coupling, which would split Os 5d and Sb 5p."], "values": {"filled_shells": {"Os 5d": {"electrons_per_atom": 7.4, "centre_eV": -1.88, "lower_mark_eV": -4.6, "upper_mark_eV": -0.3}, "Sb 5s": {"electrons_per_atom": 1.7, "centre_eV": -9.04, "lower_mark_eV": -11.2, "upper_mark_eV": -4.7}, "Sb 5p": {"electrons_per_atom": 3.3, "centre_eV": -2.8, "lower_mark_eV": -6.6, "upper_mark_eV": -0.5}}, "states_at_the_fermi_level_per_eV_per_atom": 0.87, "mean_states_per_eV_per_atom_in_ranges_from_the_fermi_level": {"−1.5 to 0 eV": 1.05, "−0.3 to 0 eV": 1.24, "0 to 0.3 eV": 0.37, "0 to 1.5 eV": 0.08}, "shares_at_the_fermi_level_percent": {"Sb 5p": 54, "Os 5d": 39, "Sb 5s": 2, "Sr 4d": 1, "the rest": 4}, "states_at_the_fermi_level_per_eV_per_atom_of_its_element": {"Sr 4d": 0.19, "Os 5d": 1.45, "Sb 5s": 0.019, "Sb 5p": 0.66}}, "structure": {"cell": {"a": 9.384}, "sites": [["Sr", "2a", 0, 0, 0], ["Os", "8c", 0.25, 0.25, 0.25], ["Sb", "24g", 0, 0.1574, 0.342]], "relaxed_in": "r²SCAN", "starting_structure": "a calculated one from the Open Quantum Materials Database"}, "ground_state": {"method": "r²SCAN", "program": "our DFT code", "energy_above_hull_meV_per_atom": 0, "magnetic_order": "none"}, "notes_on_the_results": {"notes": ["Within 1.5 eV of the Fermi level the density of states, per eV and atom and averaged over about 0.1 eV, is highest (1.32) at −1.05 eV. Unaveraged, it is under 0.002, as in a gap or a very light band, from about +0.70 to +1.50 eV.", "The remaining notes are on the crystal's structure and ground state.", "The ground state's Fermi level lies about 0.8 eV below a gap of about 0.7 eV, with 2 holes between them for every 17 atoms."]}, "run_times": {"this_property": ["Our DFT code, r²SCAN single point with density of states, 2 runs (17 atoms, 6×6×6 k-mesh, 10×10×10 k-mesh for the density of states): 30 to 32 s each on 16 vCPUs (AMD EPYC).", "Of these, the runs added for the analysis of the shells (methods run: r²SCAN) used 8.0 vCPU-minutes.", "Of these, the runs added for the analysis of the Fermi level (methods run: r²SCAN) used 8.5 vCPU-minutes.", "A calculation may also rest on runs that weren't added for it."]}}